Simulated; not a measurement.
{"formula": "La12Fe6Zn", "space_group": "Immm", "property": "magnetic ground state among collinear orders", "method": {"name": "r²SCAN", "program": "dft", "known_error": "On metals of V to Ni other than oxides and halides in our tests, it told rightly whether a magnet has a net moment or is an antiferromagnet in 82 of 96, made strong magnets' net moments 14% too large on average, and gave moments to 13 of 22 that have no magnetic order. Its competing phases and elements may have used any of our builds. Put on one zero, their energies agreed within 0.13 meV per atom in nine of ten, but about one magnetic run in fifty ended in another state."}, "notes": ["The moments are spins alone, and a site's is that within a sphere whose radius is about 0.4 of its atom's shortest bond.", "A label such as La3 counts that element's sites, in the structure's order.", "r²SCAN puts the magnetic metals Cr, Fe and Co too low in energy beside many of their compounds, so one that has been made can seem unstable, most of all where that element is among its competing phases.", "Plain r²SCAN's moments in the antiferromagnetic metals that we tested were about right where the measured ones are large, but 1 to 2 μB too high where those are about 2 μB or less. Plain r²SCAN also gives moments, small or large, to many metals that have no magnetic order."], "caution": "Some of these results are doubtful; see the notes after them.", "structure": {"cell": {"a": 10.05, "b": 10.315, "c": 10.36}, "sites": [["La", "8l", 0, 0.3062, 0.3], ["La", "8m", 0.192, 0, 0.2059], ["La", "8n", 0.2095, 0.3071, 0], ["Fe", "4e", 0.3875, 0, 0], ["Fe", "4g", 0, 0.1088, 0], ["Fe", "4j", 0.5, 0, 0.393], ["Zn", "2c", 0.5, 0.5, 0]], "relaxed_in": "r²SCAN", "starting_structure": "a guess, made by putting other elements into a known structure and scaling its cell"}, "values": {"magnetic_order": "antiferromagnetic", "kind_of_order_is_decided_in_this_method": true, "net_moment_μB_per_formula_unit": 0.0, "site_moments_μB": {"La3": [0.2, -0.2], "La2": [0.12, -0.12], "Fe1": [2.4, -2.4], "Fe3": [2.25, -2.25], "Fe2": [2.42, -2.42]}, "list_of_orders": [{"order": "the ground state's order (spins opposed in none of the Fe–Fe pairs at 2.24 Å and 1/3 at 4.17 Å)", "energy_meV_per_magnetic_atom": -18.4}, {"order": "spins opposed in none of the Fe–Fe pairs at 2.24 Å and 2/3 at 4.17 Å", "energy_meV_per_magnetic_atom": -11.6}, {"order": "parallel spins", "energy_meV_per_magnetic_atom": 0}, {"order": "spins opposed in 1/3 of the Fe–Fe pairs at 2.24 Å and 2/3 at 4.17 Å", "energy_meV_per_magnetic_atom": 70}, {"order": "spins opposed in all of the Fe–Fe pairs at 2.24 Å and half at 4.17 Å", "energy_meV_per_magnetic_atom": 240}]}, "ground_state": {"method": "r²SCAN", "program": "dft", "energy_above_hull_meV_per_atom": 169}, "notes_on_the_results": {"notes": ["By their coarse meshes of k-points, the list's energies can be several meV off.", "The crystal's relaxation began in space group Im-3 with 19 atoms in the primitive cell, and didn't keep that symmetry.", "Spins are parallel out to 4.18 Å, and opposed in all of the Fe1–Fe3 pairs at 4.23 Å. The spins form alternating (100) layers, 1.1 to 2.8 Å apart.", "This is the lowest state found from 13 collinear starts. The list's distances and energies, per Fe, are from rougher runs with fewer k-points, on the structure relaxed from parallel spins. With the two compared states relaxed and with the full k-points, this state lies 26 meV per Fe below parallel spins. The list leaves out further states, from +76 up.", "By our own fit to the orders' energies, the couplings compete. So a non-collinear order, which this search leaves out, is likely to be lower."]}}